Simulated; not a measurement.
{"material": "amorphous SiO₂/largely crystalline HfO₂ with an oxide layer of 50% Lu and 50% Nd", "family": "dipole layers between amorphous silica and largely crystalline hafnia", "design": {"dopant": "Lu", "codopant": "Nd", "share": 50}, "added_cations_1e14_per_cm2": {"Lu": 3.63, "Nd": 3.63}, "method": "Learned potentials made this structure. NEP89 quenched the two films, and PET-MAD relaxed them, and then, with every mass set to 25 u, melted the middle of the stack at 5000 K, held it at 3200 K for 4.5 ps, cooled it to 1400 K in 9 ps and then to 100 K, and relaxed it. r²SCAN in our DFT code at 500 eV (PAW, Γ point, dipole correction) then relaxed it for up to 12 steps, towards 0.12 eV/Å. Atoms tagged 0 stayed where the potentials put them, and those tagged 2 moved as one body. The undoped stacks' and crystalline oxides' values were calculated beforehand in our DFT code, with the same PAW files. A threshold shift is the vacuum step of a blank, which is the same stack with a layer of HfO₂, less this stack's. The learned potential is poor for open 4f shells, so it melted La in place of Nd, and only the DFT relaxation tells the two apart. There Nd is trivalent, with its 4f electrons held in the core, so their levels are left out of the gap.", "check_against_measurements": "This method missed its check: for six elements, differences between mean shifts were 0.32 V off, where 0.25 was allowed and predicting no change gives 0.44. That supports a large change's direction, and not its size. The other quantities are unchecked. No measured shift was compared for Lu. No measured shift was compared for Nd.", "limits": "There is no silicon channel, gate metal or fixed charge, and the layer was put at the interface by hand. The potentials have no explicit long-range electrostatics. PET-MAD's energies favour large dipoles more than r²SCAN's do, so it probably exaggerates differences between layers. The slab's free faces can set its gap. The melt's height is fixed by an assumed volume for each oxide, which the added thickness mostly repeats.", "note": "This is one small glass. Its step scatters from glass to glass by 0.6 to 1.2 V, depending on the layer, so only the mean of many is a prediction. A state's shares are as our DFT code divides it among the atoms, and another division would give other shares.", "caution": "Some of these results are doubtful; see the notes after them.", "zero_of_the_shifts": "The blank only adds HfO₂ to HfO₂, which should shift nothing, yet its vacuum step lies 0.26 ± 0.05 V from that of the stack with no layer, for an unknown cause. So the zero of these shifts is unsure by about that much, and those from the blank were mostly more negative than the measured ones.", "threshold_shift_of_all_cells_V": {"mean": -0.295, "standard_error": 0.064, "cells": 128, "mean_from_the_stack_with_no_layer": -0.03}, "r2SCAN": {"vacuum_step_hafnia_less_silica_eV": -1.412, "slab_gap_eV": 4.148, "highest_filled_state_shares": {"Si": 0.0, "O": 0.94, "Hf": 0.03, "Lu": 0.02, "Nd": 0.0}, "lowest_empty_state_shares": {"Si": 0.0, "O": 0.42, "Hf": 0.56, "Lu": 0.0, "Nd": 0.02}, "threshold_shift_V": -0.893, "largest_force_left_eV_per_angstrom": 0.087, "dopants": {"Lu": {"effective_coordination_number": 5.19, "oxygen_bond_angstrom": 2.205, "share_of_its_oxygens_on_Si": 0.62, "share_of_its_oxygens_on_Hf": 0.52}, "Nd": {"effective_coordination_number": 5.17, "oxygen_bond_angstrom": 2.376, "share_of_its_oxygens_on_Si": 0.5, "share_of_its_oxygens_on_Hf": 0.56}}, "Si_O_Si_bridges": 40, "oxygens_on_one_Si": 17, "O_O_bonds": 0}, "structure_from_the_learned_potentials": {"cell_angstrom": [10.5, 10.5, 29.0], "elements": "Si O Si Si Si O O Si O O Si O O O O O Si O Si O O O O Si O Si Si O O O O Si O O O Si Si Si O O O Si Si Si Si O Si O O O O O O Si O O Si O O O O O O O O O Si O O Si O O Hf Hf O O O O Hf O Hf O O O O O O O Hf O O O O Hf Hf O O O Hf Hf O O Hf Hf O O O Hf O O O O O O O Hf Hf O Hf O O O O O O O O Hf O Hf O Hf Hf O O Hf O Hf O Hf O Hf Hf O O Lu O O Lu Lu O O Nd O Nd O Nd Nd O Lu O O O O", "tags": "00010100000110000111010101100011010000111011011010101100001101001110101121222121112211121121222212212221221122112221221111221112121121122122111111111111111111111111", "positions_angstrom": [[4.517, 4.554, 6.06], [3.075, 4.313, 6.753], [4.161, 9.939, 6.077], [4.477, 6.528, 15.215], [8.043, 7.101, 6.143], [4.364, 0.672, 10.088], [4.951, 3.144, 5.403], [3.866, 0.668, 8.558], [1.1, 3.578, 8.42], [8.564, 9.489, 8.508], [5.426, 1.963, 6.42], [10.152, 10.442, 10.692], [1.268, 2.782, 14.936], [9.339, 2.092, 8.148], [1.422, 2.11, 6.313], [8.844, 5.83, 5.546], [1.598, 0.598, 6.893], [2.736, 9.406, 11.052], [4.338, 9.817, 10.98], [7.585, 10.191, 10.861], [9.036, 8.365, 6.205], [5.855, 3.099, 12.892], [6.899, 2.22, 6.986], [10.278, 4.203, 11.876], [2.257, 0.732, 8.372], [5.084, 7.082, 10.71], [8.906, 9.602, 10.097], [7.51, 6.721, 7.64], [4.508, 1.939, 7.774], [8.569, 0.456, 6.251], [0.92, 7.452, 10.201], [10.28, 7.383, 11.538], [5.689, 4.797, 7.167], [1.159, 8.046, 12.428], [2.621, 10.382, 5.858], [6.006, 6.187, 7.939], [9.541, 4.578, 6.262], [8.461, 1.982, 6.767], [3.467, 6.854, 11.07], [5.611, 6.116, 9.508], [8.981, 8.06, 10.707], [9.264, 9.726, 7.041], [5.042, 4.047, 13.904], [2.192, 7.858, 11.107], [1.624, 3.633, 6.867], [5.006, 9.952, 12.417], [9.771, 8.195, 14.578], [5.227, 0.574, 5.605], [6.057, 7.046, 11.967], [0.638, 4.596, 6.002], [2.229, 1.296, 12.909], [5.017, 7.252, 7.218], [0.431, 4.698, 16.751], [3.869, 9.176, 16.031], [9.304, 4.631, 7.895], [4.519, 5.859, 5.069], [5.155, 7.275, 5.592], [0.322, 10.137, 7.086], [4.509, 5.602, 13.869], [5.951, 6.688, 15.889], [6.736, 7.377, 5.208], [9.342, 7.842, 13.021], [4.384, 8.617, 5.17], [4.37, 9.854, 7.716], [10.208, 5.776, 11.681], [9.837, 3.475, 10.414], [2.041, 2.768, 13.504], [8.979, 3.137, 5.745], [10.432, 7.089, 15.499], [10.008, 3.449, 8.78], [3.557, 3.249, 14.072], [1.265, 3.744, 12.428], [3.672, 2.814, 22.411], [1.319, 5.912, 20.028], [8.915, 1.403, 21.926], [3.674, 1.442, 23.885], [1.925, 3.932, 22.109], [0.077, 9.634, 14.641], [0.173, 2.817, 22.406], [5.699, 0.716, 18.702], [5.345, 9.7, 19.799], [9.735, 1.517, 16.111], [5.42, 1.403, 21.925], [3.67, 6.702, 23.856], [1.628, 6.872, 18.305], [5.458, 3.215, 17.893], [5.434, 9.609, 15.97], [1.927, 9.188, 22.097], [5.126, 3.934, 19.705], [5.694, 5.655, 18.662], [7.172, 4.262, 23.93], [8.71, 1.454, 19.01], [3.669, 4.26, 23.931], [0.175, 8.072, 22.377], [5.42, 5.41, 23.495], [8.921, 3.929, 22.114], [3.716, 5.841, 16.518], [3.678, 9.498, 23.915], [8.925, 0.147, 23.503], [10.072, 6.516, 17.418], [5.42, 3.93, 22.119], [0.174, 4.262, 23.924], [7.175, 8.068, 22.381], [7.11, 1.601, 17.685], [0.172, 6.702, 23.849], [5.418, 6.657, 21.903], [8.023, 10.243, 17.283], [8.989, 3.409, 19.556], [5.43, 9.186, 22.1], [1.924, 6.662, 21.899], [3.163, 10.436, 19.652], [5.584, 8.238, 18.479], [7.17, 1.444, 23.886], [0.176, 9.499, 23.915], [0.174, 1.443, 23.876], [9.089, 9.865, 19.104], [3.676, 8.069, 22.379], [7.17, 6.702, 23.858], [8.523, 0.294, 15.055], [3.546, 7.956, 20.139], [0.311, 2.861, 20.279], [7.148, 0.162, 13.523], [8.916, 6.658, 21.9], [7.179, 9.499, 23.92], [10.07, 5.236, 19.261], [3.228, 5.178, 19.403], [0.472, 7.81, 20.278], [1.924, 5.41, 23.488], [8.066, 3.542, 17.647], [7.17, 2.816, 22.412], [0.471, 10.491, 19.924], [6.534, 4.872, 16.976], [8.922, 5.41, 23.49], [3.24, 8.65, 17.439], [7.339, 9.436, 20.133], [5.427, 0.148, 23.504], [1.928, 1.405, 21.924], [1.906, 1.517, 19.809], [8.925, 9.187, 22.098], [1.928, 0.148, 23.501], [8.263, 5.891, 16.715], [1.753, 9.001, 19.163], [4.008, 6.902, 18.437], [8.911, 7.98, 18.224], [8.258, 8.688, 15.058], [0.691, 10.4, 12.551], [3.053, 10.469, 15.483], [3.613, 2.728, 20.279], [1.091, 0.488, 16.308], [7.195, 8.731, 12.416], [9.52, 1.075, 13.357], [5.818, 3.993, 15.328], [5.049, 0.888, 14.269], [1.842, 1.902, 17.82], [9.48, 3.632, 15.37], [7.075, 3.396, 20.258], [7.888, 1.842, 11.972], [2.48, 3.836, 16.764], [0.51, 9.522, 17.659], [7.124, 8.249, 16.936], [9.149, 3.738, 12.919], [5.088, 8.633, 10.161], [7.058, 1.604, 15.659], [3.751, 7.939, 14.926]]}, "structure_after_r2SCAN": {"cell_angstrom": [10.5, 10.5, 29.0], "elements": "Si O Si Si Si O O Si O O Si O O O O O Si O Si O O O O Si O Si Si O O O O Si O O O Si Si Si O O O Si Si Si Si O Si O O O O O O Si O O Si O O O O O O O O O Si O O Si O O Hf Hf O O O O Hf O Hf O O O O O O O Hf O O O O Hf Hf O O O Hf Hf O O Hf Hf O O O Hf O O O O O O O Hf Hf O Hf O O O O O O O O Hf O Hf O Hf Hf O O Hf O Hf O Hf O Hf Hf O O Lu O O Lu Lu O O Nd O Nd O Nd Nd O Lu O O O O", "tags": "00010100000110000111010101100011010000111011011010101100001101001110101121222121112211121121222212212221221122112221221111221112121121122122111111111111111111111111", "positions_angstrom": [[4.517, 4.554, 6.06], [3.075, 4.313, 6.753], [4.161, 9.939, 6.077], [4.254, 6.088, 15.002], [8.043, 7.101, 6.143], [4.366, 0.548, 10.084], [4.951, 3.144, 5.403], [3.866, 0.668, 8.558], [1.1, 3.578, 8.42], [8.564, 9.489, 8.508], [5.426, 1.963, 6.42], [10.138, 10.217, 10.673], [1.074, 2.271, 14.866], [9.339, 2.092, 8.148], [1.422, 2.11, 6.313], [8.844, 5.83, 5.546], [1.598, 0.598, 6.893], [2.665, 9.184, 10.72], [4.239, 9.627, 10.877], [7.567, 10.0, 10.875], [9.036, 8.365, 6.205], [5.6, 2.651, 12.735], [6.899, 2.22, 6.986], [10.15, 4.005, 11.89], [2.257, 0.732, 8.372], [5.03, 6.918, 10.696], [8.874, 9.423, 10.083], [7.51, 6.721, 7.64], [4.508, 1.939, 7.774], [8.569, 0.456, 6.251], [0.867, 7.106, 10.08], [10.22, 7.165, 11.399], [5.689, 4.797, 7.167], [1.084, 7.917, 12.248], [2.621, 10.382, 5.858], [6.006, 6.187, 7.939], [9.541, 4.578, 6.262], [8.461, 1.982, 6.767], [3.413, 6.682, 10.972], [5.62, 5.998, 9.49], [8.965, 7.835, 10.514], [9.264, 9.726, 7.041], [4.859, 3.638, 13.761], [2.117, 7.662, 10.932], [1.624, 3.633, 6.867], [4.751, 9.679, 12.383], [9.519, 7.891, 14.428], [5.227, 0.574, 5.605], [5.946, 6.819, 11.991], [0.638, 4.596, 6.002], [2.105, 1.017, 12.737], [5.017, 7.252, 7.218], [0.245, 4.31, 16.518], [3.595, 8.727, 15.788], [9.304, 4.631, 7.895], [4.519, 5.859, 5.069], [5.155, 7.275, 5.592], [0.322, 10.137, 7.086], [4.35, 5.183, 13.646], [5.691, 6.275, 15.77], [6.736, 7.377, 5.208], [9.238, 7.675, 12.829], [4.384, 8.617, 5.17], [4.37, 9.854, 7.716], [10.151, 5.585, 11.742], [9.792, 3.374, 10.391], [1.872, 2.418, 13.457], [8.979, 3.137, 5.745], [10.157, 6.744, 15.302], [10.008, 3.449, 8.78], [3.38, 2.865, 14.102], [1.11, 3.504, 12.492], [3.37, 2.129, 22.184], [1.091, 5.37, 19.74], [8.613, 0.718, 21.698], [3.372, 0.756, 23.658], [1.623, 3.247, 21.882], [-0.198, 9.324, 14.581], [-0.129, 2.132, 22.179], [5.379, 0.286, 18.534], [5.094, 9.279, 19.639], [9.461, 1.137, 16.085], [5.119, 0.718, 21.698], [3.368, 6.016, 23.629], [1.344, 6.39, 18.038], [5.184, 2.758, 17.657], [5.159, 9.197, 15.764], [1.625, 8.503, 21.87], [4.83, 3.405, 19.485], [5.438, 5.165, 18.503], [6.871, 3.577, 23.702], [8.458, 0.965, 18.852], [3.367, 3.574, 23.704], [-0.126, 7.387, 22.15], [5.119, 4.725, 23.268], [8.619, 3.244, 21.887], [3.471, 5.353, 16.253], [3.376, 8.813, 23.688], [8.623, -0.538, 23.276], [9.817, 6.078, 17.177], [5.118, 3.244, 21.892], [-0.127, 3.577, 23.697], [6.873, 7.383, 22.154], [6.828, 1.187, 17.586], [-0.13, 6.016, 23.622], [5.116, 5.972, 21.676], [7.743, 9.826, 17.094], [8.73, 2.909, 19.402], [5.128, 8.501, 21.873], [1.623, 5.976, 21.672], [2.901, 9.833, 19.482], [5.291, 7.791, 18.333], [6.868, 0.759, 23.659], [-0.125, 8.814, 23.688], [-0.128, 0.758, 23.649], [8.829, 9.397, 18.896], [3.375, 7.384, 22.152], [6.868, 6.017, 23.63], [8.251, -0.031, 14.978], [3.139, 7.237, 19.913], [0.038, 2.262, 20.068], [6.911, -0.053, 13.422], [8.615, 5.973, 21.673], [6.877, 8.814, 23.693], [9.836, 4.692, 19.04], [2.916, 4.546, 18.985], [0.181, 7.216, 20.05], [1.622, 4.725, 23.261], [7.813, 3.097, 17.532], [6.868, 2.13, 22.185], [0.204, 9.928, 19.723], [6.332, 4.433, 16.81], [8.62, 4.724, 23.263], [3.0, 8.141, 17.186], [7.078, 9.028, 19.908], [5.126, -0.538, 23.277], [1.626, 0.72, 21.696], [1.659, 0.958, 19.592], [8.623, 8.502, 21.871], [1.626, -0.538, 23.274], [8.105, 5.299, 16.395], [1.464, 8.442, 18.953], [3.761, 6.408, 18.179], [8.584, 7.503, 17.977], [7.953, 8.33, 14.805], [0.508, 10.154, 12.56], [2.781, 10.028, 15.258], [3.344, 2.151, 20.072], [0.846, 0.103, 16.17], [7.062, 8.52, 12.398], [9.304, 0.848, 13.351], [5.728, 3.614, 15.118], [4.798, 0.542, 14.198], [1.68, 1.433, 17.657], [9.277, 3.216, 15.255], [6.76, 2.778, 20.022], [7.676, 1.605, 11.971], [2.255, 3.405, 16.625], [0.262, 9.036, 17.442], [6.792, 7.896, 16.743], [8.97, 3.495, 12.86], [5.128, 8.469, 10.149], [6.744, 1.219, 15.581], [3.528, 7.489, 14.687]]}, "notes_on_the_results": {"known_limit": "Where our DFT code holds a lanthanide's 4f shell in the core, it uses pslibrary's PAW files with an added f projector. That projector was set by agreement with VASP, so a repeat in VASP isn't wholly independent. "}, "run_times": ["melt and quench of 2 cells with the learned potential PET-MAD, 64 runs (164 atoms): 2,451 to 6,297 s each on 4 vCPUs (AMD EPYC, Intel Xeon).", "r²SCAN relaxation in our DFT code, 128 runs (164 atoms): 128 to 1,250 s each on 16 vCPUs (AMD EPYC, Intel Xeon).", "HSE06 single point in our DFT code, 4 runs (164 atoms): 422 to 1,020 s each on 16 vCPUs (AMD EPYC, Intel Xeon)."]}